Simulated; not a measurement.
{"formula": "Sc2OCl2", "space_group": "C2/m", "property": "refractive index and optical absorption", "method": {"name": "r²SCAN+rVV10 by independent particles, moved to HSE06's gap, without excitons, local fields, phonons or spin–orbit coupling", "program": "dft", "known_error": "We have no test on magnets, and in our tests on 54 other crystals with direct gaps over 1.2 eV, it missed the refractive index measured below the gap by 3% on average."}, "notes": ["The onsets share the error of HSE06's gap. We have no test on such magnets, and in our tests on 44 magnetic insulators of 3d metals HSE06 missed the measured gap by 0.7 eV on average.", "Coordinates of k are in the reciprocal axes of the conventional cell.", "The remaining notes are on the crystal's structure and ground state.", "r²SCAN+rVV10 can choose the wrong magnetic order, or give one to a crystal that really has none."], "caution": "Some of these results are doubtful; see the notes after them.", "values": {"refractive_index_at_long_wavelengths": 2.72, "electronic_permittivity": 7.43, "refractive_index_at_589_nm": 2.59, "refractive_index_at_589_nm_by_polarisation": {"at 22° from a": 2.18, "at 29° from c": 2.36, "along b": 3.23}, "birefringence_at_long_wavelengths": 0.424, "birefringence_at_589_nm": 1.052, "abbe_number": null, "onset_of_direct_absorption_at_1_per_μm_eV": 0.63, "onset_above_band_gap_eV": 0.04, "onset_of_direct_absorption_at_10_per_μm_eV": 1.19, "direct_absorption_at_589_nm_per_μm": 27, "efficiency_of_an_ideal_solar_cell_0.5_μm_thick_by_direct_absorption_percent": 17.7}, "structure": {"cell": {"a": 17.978, "b": 3.545, "c": 6.177, "beta": 96.58}, "sites": [["Sc", "4i", 0.1753, 0, 0.3844], ["Sc", "4i", 0.3219, 0, 0.0936], ["O", "4i", 0.2071, 0, 0.0776], ["Cl", "4i", 0.0898, 0, 0.6917], ["Cl", "4i", 0.4182, 0, 0.798]], "relaxed_in": "r²SCAN+rVV10", "starting_structure": "a calculated one from the Alexandria database"}, "ground_state": {"method": "r²SCAN+rVV10", "program": "dft", "energy_above_hull_meV_per_atom": 13, "magnetic_order": "ferrimagnetic", "kind_of_order_is_decided_in_this_method": false}, "notes_on_the_results": {"notes": ["Every transition is moved up by 0.23 eV, which makes the least direct gap 0.61 eV, as in HSE06. The band gap in HSE06 is 0.59 eV, and without phonons nothing is absorbed between the two.", "The transition across r²SCAN+rVV10's least direct gap, at a point near k = (0.67, 0, −0.29), is weak: its Kane energy 2|p|²/m is 0.06 eV, as a mean over polarisations. No transition at that point up to 3.0 eV higher has a mean Kane energy of 1 eV.", "Some polarisation reaches 1 per μm at 0.61 eV, and at 1.09 eV all of them do, a spread of 0.48 eV. The first polarisation lies at 21° from c and the last at 17° from a, 58° apart.", "Up to 8 eV, the mean ε₂, smoothed by 0.1 eV, has peaks of 4.5 at 1.3 eV, 5.6 at 2.2 eV and 2.3 at 4.8 eV.", "Light of 589 nm lies above the direct gap, so the index there is the real part of a complex one, which we haven't tested and which can change fast with the wavelength. The mean index doesn't rise from 656 nm to 486, where it is 2.57 and 2.06, so it has no Abbe number.", "The mean indices, the absorption, its onsets and the efficiency are from n and k averaged over the three principal polarisations, whose permittivities are the eigenvalues of the complex tensor. The electronic permittivity is the mean of those eigenvalues in the static limit, and so needn't be the mean index squared. At 589 nm the three polarisations have indices of 2.17, 2.37 and 3.23, and coefficients 4πk/λ of 29, 39 and 13 per μm. The principal polarisations aren't all linear here, so their indices differ from those of linear ones, which give the birefringence. The onsets that are given for single polarisations are for linear ones, which needn't be these. Where the polarisations differ much, a real film or powder can be far from their mean, depending on its grains' size and orientation.", "Sunlight (AM1.5G) offers 62.9 mA/cm² above the band gap of 0.59 eV, of which a film 500 nm thick on a mirror, with no reflection at its front, absorbs 60.6. With only the radiative loss of a perfect absorber with that gap, a film's efficiency would be 17.7%.", "A first run for the transitions at the least direct gap, which isn't listed, settled in another electronic state. It was repeated from the ground state's saved density, and its time includes finding that density again. That density is from an SCF without the optical output, with a smearing of 0.05 eV, starting moments of up to 0.80 μB (the ground state's reach 0.08) and the setting algorithm: direct_min, after 3 other starts had missed the state. The listed iterations are the optical run's alone. In a magnet one shift for all transitions is crude, and those within an ion's own shell, which colour many such crystals, are missing. Local fields would lower the index and the absorption most for light polarised perpendicular to its layers. In our tests on four layered semiconductors, that index less the one within the layers was 0.2 to 0.6 too high, so a large birefringence may be half the real one, and a small one many times too small or of the wrong sign.", "Where absorption is strong near so narrow a direct gap, a small error in that gap changes the index greatly, even at long wavelengths. So the index, the permittivity and any birefringence may be far off.", "The remaining notes are on the crystal's structure and ground state.", "The magnetic order is undecided, since a rougher run with opposed spins, which are slight within the atomic spheres, ended near or below parallel spins and wasn't followed up.", "In r²SCAN+rVV10, a gap as narrow as this crystal's is often half the real one, or less."]}, "run_times": {"this_property": ["HSE06 single point with band energies (10 atoms, 36 k-points, bands at 12 k-points, spin-polarised): 56 s on 16 vCPUs (AMD EPYC).", "r²SCAN+rVV10 single point with independent-particle optics (10 atoms, 288 k-points, 101 bands, k·p interpolation between the k-points, spin-polarised): 43 s on 16 vCPUs (AMD EPYC).", "r²SCAN+rVV10 single point with independent-particle optics (10 atoms, 288 k-points, 1 k-point for the optics, 33 empty bands, spin-polarised): 4.9 min on 16 vCPUs (Intel Xeon).", "Together these used 1.7 vCPU-hours."]}}